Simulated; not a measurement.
{"formula": "Ba2BN2Cl", "space_group": "I4_132", "property": "electric field gradients and quadrupole couplings", "method": {"name": "r²SCAN", "program": "dft", "known_error": "In our tests on 74 crystals, 83 quadrupole couplings of various elements lay typically 10% from the measured ones, and within 25% four times in five, though small ones can be far off."}, "notes": ["The gradients are for atoms at rest. Vzz is the tensor's principal value of largest size. A coupling is the size of eQVzz/h, for the isotope's tabulated quadrupole moment Q (Stone, IAEA, INDC(NDS)-0833, 2021). A site's number counts its element's sites in the structure's order.", "The remaining notes are on the crystal's structure and ground state.", "A real form can lie above another if it is made at high pressure or temperature. DFT can also misrank two forms, as r²SCAN puts rutile above anatase, and hcp Co above bcc.", "The gap in r²SCAN is typically 20 to 30% too narrow, by our tests."], "caution": "Some of these results are doubtful; see the notes after them.", "values": {"sites": {"Ba1": {"Vzz_1e21_V_per_m2": -16.7, "asymmetry": 0.0, "isotope": "137Ba", "quadrupole_coupling_size_MHz": 95.3, "highest_NQR_line_MHz": 47.7}, "Ba2": {"Vzz_1e21_V_per_m2": -12.6, "asymmetry": 0.0, "isotope": "137Ba", "quadrupole_coupling_size_MHz": 71.7, "highest_NQR_line_MHz": 35.9}, "Ba3": {"Vzz_1e21_V_per_m2": 8.82, "asymmetry": 0.26, "isotope": "137Ba", "quadrupole_coupling_size_MHz": 50.4, "highest_NQR_line_MHz": 25.5}, "B": {"Vzz_1e21_V_per_m2": -3.4, "asymmetry": 0.02, "isotope": "11B", "quadrupole_coupling_size_MHz": 3.33, "highest_NQR_line_MHz": 1.67}, "N": {"Vzz_1e21_V_per_m2": 1.37, "asymmetry": 0.9, "isotope": "14N", "quadrupole_coupling_size_MHz": 0.675, "highest_NQR_line_MHz": 0.658}, "Cl": {"Vzz_1e21_V_per_m2": -3.16, "asymmetry": 0.63, "Vzz_axis": "at 69° to its shortest bond (to Ba)", "isotope": "35Cl", "quadrupole_coupling_size_MHz": 6.25, "highest_NQR_line_MHz": 3.33}}}, "structure": {"cell": {"a": 14.743}, "sites": [["Ba", "8b", 0.875, 0.875, 0.875], ["Ba", "16e", 0.0312, 0.0312, 0.0312], ["Ba", "24f", 0.4089, 0, 0.25], ["B", "24h", 0.125, 0.4144, 0.8356], ["N", "48i", 0.0423, 0.4399, 0.8631], ["Cl", "24h", 0.125, 0.2337, 0.0163]], "relaxed_in": "r²SCAN", "starting_structure": "a calculated one from the Materials Project"}, "ground_state": {"method": "r²SCAN", "program": "dft", "energy_above_hull_meV_per_atom": 10, "magnetic_order": "none"}, "notes_on_the_results": {"notes": ["By Löwdin's projections, Cl's p orbital along the axis of Vzz holds 1.88 electrons, and the two across it 1.82 each on average. These counts move charge from anions to cations, so they compare only between sites with like neighbours, and to about 0.03 electron. In our tests an imbalance of under 0.2 electron followed the gradient poorly.", "Where the asymmetry is near 1, Vzz's sign and axis say little.", "The remaining notes are on the crystal's structure and ground state.", "The crystal lies 10 meV per atom above another structure of this formula, one from OQMD in space group R-3m."]}, "run_times": {"this_property": ["r²SCAN single point with electric field gradients (72 atoms, 3×3×3 k-mesh): 22 s on 16 vCPUs (AMD EPYC).", "r²SCAN single point (72 atoms, 3×3×3 k-mesh): 52 s on 16 vCPUs (Intel Xeon).", "Together these used 20 vCPU-minutes."]}}